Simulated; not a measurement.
{"formula": "Cu2GeS3", "space_group": "Imm2", "property": "point defect", "of": {"defect": "interstitial Cu"}, "method": {"name": "HSE06 supercell at one k-point, with the atoms held where r²SCAN left them after a search in PBEsol, and corrected for its size", "program": "VASP 6.6.1, with our DFT code for the band gap and the permittivities, and pydefect 0.10.1 for the correction", "known_error": "This sort of defect wasn't checked systematically, but donors' levels deeper than 0.1 eV were 0.3 eV from measured ones on average, and anion vacancies' 0.5 eV; those tests had no host whose gap r²SCAN closes."}, "notes": ["Charges from +3 to −1 were calculated, in a supercell of 54 atoms whose images lie 11.1 Å apart. There, at one mean-value k-point, away from Γ, VASP relaxed twelve defect structures with PBEsol, and then, with r²SCAN, the best at each charge that the defect held. A relaxation stops, often at its first step in the second functional, once it is predicted to gain under 4 meV more in the first or 8 meV in the second, and that gain is counted. One that runs out of steps may have up to 50 meV left. The size correction (after Kumagai and Oba) uses a static permittivity of 9.1 to 12.6 by axis, from our DFT code's perturbation theory with r²SCAN. That functional gives this crystal next to no gap, so the permittivity is a rough one, from a coarse k-mesh that avoids the points of high symmetry, and with the response to a field in HSE06.", "Where Cu has a partly filled d or f shell, its levels are less sure, since its structures and spins come from semilocal functionals, and a hybrid too can misplace such a shell.", "A shallow level's depth isn't the hybrid's own, since the model takes its mass and permittivity from the study in r²SCAN.", "The remaining notes are on the crystal's structure and ground state.", "r²SCAN puts Cu's and Ag's filled d levels too high, so such a compound's gap is typically 0.6 to 1.1 eV too narrow, and can close."], "caution": "Some of these results are doubtful; see the notes after them.", "structure": {"cell": {"a": 3.748, "b": 11.105, "c": 5.277}, "sites": [["Cu", "4d", 0, 0.3334, 0], ["Ge", "2a", 0, 0, 0.0304], ["S", "2b", 0, 0.5, 0.2591], ["S", "4d", 0, 0.1678, 0.2562]], "relaxed_in": "r²SCAN", "starting_structure": "a calculated one from the Materials Project"}, "values": {"host_band_gap_eV": 0.65, "stable_charges": [1, 0], "transition_levels": [{"charges": "+1/0", "above_valence_band_eV": 0.62, "below_conduction_band_eV": 0.02, "kind": "shallow donor"}]}, "ground_state": {"method": "r²SCAN", "program": "our DFT code", "energy_above_hull_meV_per_atom": 11, "magnetic_order": "none"}, "notes_on_the_results": {"notes": ["VASP then ran HSE06 on three of the defect's structures and on the perfect cell, with the atoms held. Those are the states that were stable in r²SCAN or might become so, with any other spin that lay lowest in PBEsol but that neither of the two could hold, and the hybrid hasn't tested any other charge. The valence-band top is the perfect cell's highest level, moved by r²SCAN's step from its k-point to the true top, and the gap of 0.6 eV is HSE06's by our DFT code.", "As the Fermi level rises through the gap, the defect's charge goes from +1 to 0. (+1/0) is shallow: no deeper state of its electron was found, and a hydrogen-like model with a calculated band mass of 0.18 free-electron masses binds it by roughly 0.023 eV. No negative state was found to be stable in the gap.", "Counting from the valence-band top, the study from r²SCAN's energies, in the same gap, has (+1/0) shallow, about 0.023 eV from the conduction-band bottom by a hydrogen-like model.", "At a charge of +1, it has 3 S at 2.19 to 2.46 Å and 3 Cu at 2.42 to 2.47 Å, and one Cu atom has moved 0.8 Å away from it.", "These further numbers aren't settled. Another state at a charge of 0 isn't counted, since some of the charge is in a band. If it is counted, then by HSE06's own states, at +1 and 0, (+1/0) lies 0.16 eV inside the conduction band. The energy of so spread an electron depends on the cell. At its one k-point, the perfect crystal's lowest empty level lies 0.56 eV above the conduction-band bottom, and the electron gains up to 0.13 eV by exchange with itself.", "Only its likeliest places were calculated, so a lower one may have been missed. With so narrow a gap in r²SCAN the bands are far from parabolic, so the band mass is rough, and so is a shallow level's depth. Only the nearest neighbours are listed, so longer bonds may be left out.", "In r²SCAN the crystal's bands meet or nearly do, so its step to the valence-band top is rough.", "Another form of this crystal is 2 meV per atom lower, so this one may be unstable to a distortion that this supercell can't hold."]}, "run_times": {"this_property": ["Our DFT code, r²SCAN single point (6 atoms, 72 k-points): 6 s on 4 vCPUs (AMD EPYC).", "Our DFT code, HSE06 single point with band energies, 2 runs (6 atoms, 135 k-points): 45 s (bands at 2 k-points) and 61 s (bands at 4 k-points) on 16 vCPUs (AMD EPYC).", "Our DFT code, HSE06 single point (6 atoms, 135 k-points): 24 s on 16 vCPUs (AMD EPYC).", "Our DFT code, r²SCAN single point with band energies (6 atoms, 243 k-points, bands at 4 k-points): 8 s on 4 vCPUs (AMD EPYC).", "Our DFT code, r²SCAN DFPT permittivity and Born charges with their ground state, stopped by an error (6 atoms, 72 k-points): 67 s on 16 vCPUs (AMD EPYC).", "Our DFT code, HSE06 DFPT permittivity and Born charges with their ground state (6 atoms, 72 k-points): 11 min on 16 vCPUs (AMD EPYC).", "Our DFT code, r²SCAN DFPT Γ-point phonons with their ground state (6 atoms, 72 k-points): 5.8 min on 4 vCPUs (AMD EPYC).", "pydefect, finite-size charge corrections, 12 runs: 2 to 3 s each on 4 vCPUs, summing to 25 s.", "Its runs, timed or not, include those on the perfect crystal, and the semilocal search for the defect's structures."]}}